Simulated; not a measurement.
{"formula": "Cs2LiNd(BO3)2", "space_group": "Pbcm", "property": "large polarons", "method": {"name": "r²SCAN, by Fröhlich's model and Feynman's solution of it, from the band masses, the Born charges and the vibrations at Γ", "program": "our DFT code", "known_error": "In our tests on six simple semiconductors and halides, the electrons' coupling lay within 20% of the value that follows from measurements in five (listed by Devreese, arXiv:cond-mat/0004497) and was half of it in CuCl (whose measured phonon we took from memory), and holes, edges of d or f bands and compounds of Pb, Bi or Po weren't tested; none of those tests used our PAW files with 4f in the core."}, "notes": ["With 4f held in the core, the band edges are those of the other electrons, and the real crystal may have a 4f level between them.", "Masses are in electron masses, at the polar phonons' energy from each band edge, and α is the Fröhlich coupling. The model leaves out short-range forces, which can trap a carrier whatever its α.", "The remaining notes are on the crystal's structure and ground state.", "Nd is calculated as trivalent, with its 4f electrons held in the core, so their moment and levels are left out. Its PAW file is pslibrary's, regenerated with an added f projector that was set by agreement with VASP.", "The gap in r²SCAN is usually too narrow, but the 4f levels that are left out, above all Pr's and Tb's, can really lie inside a wide gap, and make the real one narrower still."], "caution": "Some of these results are doubtful; see the notes after them.", "structure": {"cell": {"a": 7.223, "b": 9.976, "c": 10.338}, "sites": [["Cs", "8e", 0.2243, 0.0771, 0.0531], ["Li", "4d", 0.0519, 0.3381, 0.25], ["Nd", "4d", 0.3585, 0.7254, 0.25], ["B", "4c", 0.8084, 0.25, 0], ["B", "4d", 0.343, 0.4316, 0.25], ["O", "4c", 0.6158, 0.25, 0], ["O", "4d", 0.1892, 0.5134, 0.25], ["O", "4d", 0.3201, 0.294, 0.25], ["O", "4d", 0.4834, 0.9883, 0.25], ["O", "8e", 0.1018, 0.7118, 0.6112]], "relaxed_in": "r²SCAN", "starting_structure": "a measured one from the Crystallography Open Database"}, "values": {"electron_frohlich_coupling": 5.64, "electron_polaron_binding_meV": null, "electron_polaron_mass_m_e": null, "hole_frohlich_coupling": 10.6, "hole_polaron_binding_meV": null, "hole_polaron_mass_m_e": null, "mean_longitudinal_polar_phonon_meV": 40}, "ground_state": {"method": "r²SCAN", "program": "our DFT code", "energy_above_hull_meV_per_atom": 0, "magnetic_order_without_4f_moments": "none"}, "notes_on_the_results": {"notes": ["ε∞ is 2.98 and ε₀ is 9.95, and 1/ε∞ − 1/ε₀, as a mean over directions, is 0.235. The longitudinal polar modes that screen most lie between 18 and 158 meV. One mean stands for them only roughly.", "Electrons, at Γ: the conductivity mass is 1.4, and α uses ⟨√m⟩² = 1.5. Summed over the polar modes, α is 5.64, and with a mean phonon of 40 meV the length √(ħ/2mω) is 8.1 Å. The polaron is bound by 248 meV, and its mass is 13. With the band's anisotropy, the coupling is taken to add to the polaron's mass as α = 6.41 would in a round band. By direction and band, the masses run from about 0.98 to 5.2 or more, so one mass stands for them only roughly. The polaron's binding and mass count as no value, since so strongly coupled a carrier may well trap itself and hop, which a large polaron's model doesn't describe.", "Holes, at Γ: the conductivity mass is 4.3, and α uses ⟨√m⟩² = 5.3. Summed over the polar modes, α is 10.61, and with a mean phonon of 40 meV the length √(ħ/2mω) is 4.2 Å. The polaron is bound by 599 meV, and its mass is 1900. With the band's anisotropy, the coupling is taken to add to the polaron's mass as α = 13.23 would in a round band. By direction and band, the masses run from about 2.3 to 18 or more, so one mass stands for them only roughly. The polaron's binding and mass count as no value, since so strongly coupled a carrier may well trap itself and hop, which a large polaron's model doesn't describe."]}, "run_times": {"this_property": ["Our DFT code, r²SCAN DFPT Γ-point phonons, permittivity and Born charges with their ground state (48 atoms, 16 k-points): 48 min on 16 vCPUs (Intel Xeon).", "Our DFT code, r²SCAN single point with band energies (48 atoms, 16 k-points, bands at 56 k-points): 39 s on 16 vCPUs (Intel Xeon).", "Together these used 13 vCPU-hours."]}}